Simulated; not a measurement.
{"formula": "K2PbTh2Te6", "space_group": "C2/m", "property": "refractive index and optical absorption", "method": {"name": "r²SCAN+rVV10 by independent particles, moved to HSE06's gap, without excitons, local fields, phonons or spin–orbit coupling", "program": "dft", "known_error": "In our tests on 54 crystals with direct gaps over 1.2 eV, it missed the refractive index measured below the gap by 3% on average, while Abbe numbers were about a quarter too high, and absorption near the edge was often only half the measured."}, "notes": ["If p, d or f levels of Pb and Te form a band edge, spin–orbit coupling mixes them, which can brighten a weak or forbidden transition, though not one that parity forbids, and can shrink the spread between polarisations.", "The onsets share the error of HSE06's gap. In our tests on 150 semiconductors to which it gave 1 to 4 eV, HSE06 missed the measured gap by 0.3 eV on average, and was up to about 1 eV too narrow in ionic ones.", "Coordinates of k are in the reciprocal axes of the conventional cell.", "The remaining notes are on the crystal's structure and ground state.", "The gap in r²SCAN+rVV10 is typically 20 to 30% too narrow, by our tests.", "With spin–orbit coupling a gap in r²SCAN+rVV10 is usually too narrow, so it needn't be nearer the real one than the gap without."], "caution": "Some of these results are doubtful; see the notes after them.", "structure": {"cell": {"a": 7.916, "b": 13.767, "c": 8.509, "beta": 107.34}, "sites": [["K", "4g", 0, 0.1609, 0], ["Pb", "2c", 0, 0, 0.5], ["Th", "4h", 0, 0.3334, 0.5], ["Te", "4i", 0.279, 0, 0.2813], ["Te", "8j", 0.2428, 0.1725, 0.7171]], "relaxed_in": "r²SCAN+rVV10", "starting_structure": "a calculated one from the Alexandria database"}, "values": {"refractive_index_at_long_wavelengths": 2.61, "electronic_permittivity": 6.84, "refractive_index_at_589_nm": 2.95, "refractive_index_at_589_nm_by_polarisation": {"perpendicular to the ab plane": 2.64, "along b": 3.1, "along a": 3.1}, "birefringence_at_long_wavelengths": 0.282, "birefringence_at_589_nm": 0.465, "abbe_number": null, "onset_of_direct_absorption_at_1_per_μm_eV": 2.69, "onset_above_band_gap_eV": 0.28, "onset_of_direct_absorption_at_10_per_μm_eV": 2.86, "direct_absorption_at_589_nm_per_μm": 0, "efficiency_of_an_ideal_solar_cell_0.5_μm_thick_by_direct_absorption_percent": 8.1}, "ground_state": {"method": "r²SCAN+rVV10", "program": "dft", "energy_above_hull_meV_per_atom": 11, "magnetic_order": "none"}, "notes_on_the_results": {"notes": ["Every transition is moved up by 0.33 eV, which makes the least direct gap 2.61 eV, as in HSE06. The band gap in HSE06 is 2.41 eV, and without phonons nothing is absorbed between the two.", "The transition across r²SCAN+rVV10's least direct gap, at a point near k = (0, 0.57, 0), is weak: its Kane energy 2|p|²/m is 0.34 eV, as a mean over polarisations. The first transition at that point whose mean Kane energy is 1 eV or more lies 0.68 eV higher.", "Some polarisation reaches 1 per μm at 2.62 eV, and at 2.84 eV all of them do, a spread of 0.22 eV. The first polarisation lies along b and the last nearly perpendicular to the ab plane, 90° apart.", "Up to 10 eV, the mean ε₂, smoothed by 0.1 eV, has peaks of 11 at 3.7 eV, 11 at 4.8 eV and 7.2 at 6.1 eV.", "The mean index rises by 0.4180 from 656 to 486 nm, for an Abbe number of 4.7, which doesn't count, since the crystal absorbs at or near those wavelengths.", "Sunlight (AM1.5G) offers 7.4 mA/cm² above the band gap of 2.41 eV, of which a film 500 nm thick on a mirror, with no reflection at its front, absorbs 4.2 by direct transitions. With only the radiative loss of a perfect absorber with that gap, a film's efficiency would be 8.1%.", "Spin–orbit coupling, which is left out, narrows the least direct gap by 0.13 eV, and may move the onsets by as much."]}, "run_times": {"this_property": ["HSE06 single point with band energies (11 atoms, 3×3×3 k-mesh, bands at 9 k-points): 21 s on 16 vCPUs (AMD EPYC).", "r²SCAN+rVV10 single point with independent-particle optics (11 atoms, 36 k-points, 174 bands, k·p interpolation between the k-points): 3.8 min on 4 vCPUs (Intel Xeon).", "r²SCAN+rVV10 single point with independent-particle optics (11 atoms, 36 k-points, 1 k-point for the optics, 49 empty bands): 95 s on 4 vCPUs (Intel Xeon).", "Together these used 27 vCPU-minutes."]}}